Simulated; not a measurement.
{"formula": "MgFe2O4", "space_group": "Imma", "property": "the electronic and static permittivities, Born charges and optical vibrations at Γ", "method": {"name": "the dielectric response, starting from the crystal as relaxed in HSE06", "program": "our DFT code", "run_in": "HSE06", "as_run": ["Our DFT code calculated the response to a field and the vibrations at Γ by perturbation theory in HSE06, for the relaxed crystal, in its magnetic order. The force constants come from a coarser k-mesh than usual, on which soft polar vibrations come out too soft."], "by_quantity": ["birefringence: HSE06, of the electrons alone, at long wavelengths; in size", "refractive index: HSE06, of the electrons alone, at long wavelengths"], "in_general": "Perturbation theory gives the electronic permittivity and, except in most magnets, the Born charges. Where it can't take the ground state's functional, another stands in. Harmonic vibrations give the ions' part. Against measurements, r²SCAN's electronic permittivity was typically 5% off (HSE06's 2%), at worst 31% high or 66% low, and the top frequency 3%. Across 120 crystals, r²SCAN's static permittivity was typically 4% off below 20, and 21% above. Our DFT code gives the electrons' response and force constants. A repeat uses VASP. Our own scripts take slopes where runs give only forces or Berry phases, impose symmetry and sum rules, find the modes, and apply Gonze and Lee's formulas.", "caveats": ["The real crystal is a cubic spinel that is mostly inverse, with Mg and Fe mixed on the octahedral sites. This is an ordered model of the wholly inverse one, in Imma, whose a and b axes lie at 45° to the cube's."]}, "notes": ["Our DFT code calculated the response to a field and the vibrations at Γ by perturbation theory in HSE06, for the relaxed crystal, in its magnetic order. The force constants come from a coarser k-mesh than usual, on which soft polar vibrations come out too soft."], "structure": {"cell": {"a": 5.913, "b": 5.917, "c": 8.349}, "sites": [["Mg", "4a", 0, 0, 0], ["Fe", "4c", 0.25, 0.25, 0.25], ["Fe", "4e", 0, 0.25, 0.6192], ["O", "8h", 0, 0.0133, 0.2489], ["O", "8i", 0.2416, 0.25, 0.0121]], "relaxed_in": "HSE06", "starting_structure": "a guess, made by putting its elements into the structure of NiFe2O4 from the Materials Project"}, "values": {"electronic_permittivity": 4.67, "static_permittivity": 14.4, "refractive_index": 2.162, "birefringence": 0.065, "lowest_optical_vibration_at_Γ_in_cm⁻¹": 142, "highest_vibration_at_Γ_without_the_longitudinal_shift_in_cm⁻¹": 717, "highest_vibration_at_Γ_with_the_longitudinal_shift_in_cm⁻¹": 737}, "notes_on_the_results": {"notes": ["Electronic permittivity ε∞, with the ions held: 4.53 along a, 4.68 along b and 4.81 along c, with a mean of 4.67. Well below the gap and above the vibrations, the mean gives a refractive index of 2.162, and the birefringence is 0.065.", "Born charges in e, as means over directions: Mg +2.17 (principal values +1.83, +2.27 and +2.40), Fe1 +3.78 (principal values +3.34, +3.38 and +4.61), Fe2 +3.20 (principal values +2.83, +3.29 and +3.49), O1 −2.39 (principal values −3.30, −2.29 and −1.59), O2 −2.18 (principal values −3.23, −1.85 and −1.46).", "Static permittivity, with the ions free and the cell held: 17.4 along a, 12.3 along b and 13.5 along c, with a mean of 14.4. Of the 9.73 that the ions add to the mean, 2.58 comes from the vibration at 318 cm⁻¹ (kinetic energy 79% O and 16% Fe), 1.66 from that at 378 cm⁻¹ (61% O, 27% Fe and 12% Mg) and 0.97 from that at 388 cm⁻¹ (60% O and 34% Fe). The lowest vibration that adds 0.1 or more is at 153 cm⁻¹ (74% Fe, 16% Mg and 10% O), and adds 0.78. The polar vibrations' mean frequency, weighted by what each adds and taken over inverse squares, is 300 cm⁻¹.", "Optical vibrations at Γ, without the longitudinal shift, run from 142 to 717 cm⁻¹, and number 39. The lowest one's kinetic energy is 86% Fe, and the highest one's 100% O. With the field that a long polar wave brings, the highest frequency in any direction is 737 cm⁻¹, and that vibration's kinetic energy is 80% O and 15% Fe."]}, "run_times": {"this_calculation": ["Our DFT code, HSE06 DFPT Γ-point phonons with their ground state (14 atoms, 3×3×3 k-mesh, spin-polarised): 11 min on 16 vCPUs (AMD EPYC).", "Our DFT code, HSE06 single point (14 atoms, 4×4×4 k-mesh, spin-polarised): 34 s on 16 vCPUs (Intel Xeon).", "Our DFT code, HSE06 DFPT permittivity and Born charges with their ground state (14 atoms, 4×4×4 k-mesh, spin-polarised): 6.7 min on 32 vCPUs (AMD EPYC).", "Together these used 6.6 vCPU-hours."]}}